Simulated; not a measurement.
{"formula": "TmMnO3", "space_group": "Pnma", "property": "orbital make-up of the electronic states", "method": {"name": "r²SCAN+U (U = 1.7 eV on Mn), with Löwdin's projections of the states", "program": "our DFT code", "known_error": "In our tests on eleven compounds of Cr to Ni, VASP's U, which acts on other orbitals than our DFT code's, gave the d states 1 to 9 points more of the valence edge, in one made the lowest empty state another band's, and moved the d states' centre up by up to 0.4 eV and the anion's p down by up to 0.6 in the five where those were compared, while another choice of orbitals often changes a share by 10 to 60% of itself."}, "notes": ["Our DFT code projects the states on free atoms' orbitals, made orthogonal by Löwdin's method, and our own script averages over energy, so counts and shares are approximate.", "A shell's centre is the mean energy of the middle 80% of its filled states, over all its element's atoms, and its marks are the means around their 10% and 90% points. Its count includes its share of the bonds, so a formally empty shell has one too.", "What a shell has below the lowest energy that is counted, as in the 2s bands of N, O and F, is left out, so its count can be short.", "Energies are from the valence-band top, and states are counted down to −12 eV. A shell may have gaps between its marks, so its centre is a mean and needn't be a level. Weight in a distant band can pull a mark far out, and the centre too.", "The U lowers the filled states of the shell that it acts on and raises the empty ones, so these figures depend on its size.", "The shares of the highest filled and the lowest empty state are means over any states that are degenerate with them. Those within 0.3 eV can differ, since a flatter band nearby can outweigh that state.", "The rest of the states lies in shells that aren't named, such as most elements' outer s, or in no orbital, as between the atoms. Most metals' empty p shells aren't projected on, so their neighbours' counts and shares take in part of that weight.", "The d shell of Tm is wide enough to take in part of the neighbours' states, so its weight in the filled states can be too high.", "The remaining notes are on the crystal's structure and ground state.", "A real form can lie above another if it is made at high pressure or temperature. DFT can also misrank two forms, as r²SCAN puts rutile above anatase, and hcp Co above bcc.", "Tm is calculated as trivalent, with its 4f electrons held in the core, so their moment and levels are left out. Its PAW file is pslibrary's, regenerated with an added f projector that was set by agreement with VASP.", "Tm's empty 4f level may really lie below the conduction band, and narrow the gap.", "In our tests on oxides, the gap in r²SCAN with a U missed measured ones by 0.5 eV on average, and was about as often too wide as too narrow.", "r²SCAN+U can choose the wrong magnetic order, or give one to a crystal that really has none."], "caution": "The crystal's structure or ground state is in some doubt; see the notes after the results.", "structure": {"cell": {"a": 5.778, "b": 7.32, "c": 5.205}, "sites": [["Tm", "4c", 0.0856, 0.25, 0.4806], ["Mn", "4a", 0, 0, 0], ["O", "4c", 0.4546, 0.25, 0.6239], ["O", "8d", 0.1713, 0.5581, 0.6978]], "relaxed_in": "r²SCAN+U (U = 1.7 eV on Mn)", "starting_structure": "a calculated one from the Materials Project"}, "values": {"filled_shells": {"Tm 5d": {"electrons_per_atom": 1.2, "centre_eV": -4.55, "lower_mark_eV": -6.4, "upper_mark_eV": -2.6}, "Mn 3d": {"electrons_per_atom": 4.9, "centre_eV": -4.31, "lower_mark_eV": -6.5, "upper_mark_eV": -1.6}, "O 2p": {"electrons_per_atom": 5.0, "centre_eV": -3.97, "lower_mark_eV": -6.2, "upper_mark_eV": -2.1}}, "shares_within_0.3_eV_of_the_valence_band_top_percent": {"O 2p": 50, "Mn 3d": 42, "Tm 5d": 2, "the rest": 6}, "shares_within_0.3_eV_of_the_conduction_band_bottom_percent": {"Mn 3d": 57, "O 2p": 31, "Tm 5d": 3, "the rest": 9}, "shares_of_the_highest_filled_state_percent": {"O 2p": 50, "Mn 3d": 42, "Tm 5d": 1, "the rest": 7}, "shares_of_the_lowest_empty_state_percent": {"Mn 3d": 59, "O 2p": 27, "Tm 5d": 3, "the rest": 10}, "other_spins_edge_below_the_valence_band_top_eV": 1.75, "other_spins_edge_above_the_conduction_band_bottom_eV": 1.9, "top_and_bottom_have_opposite_spins": false}, "ground_state": {"method": "r²SCAN+U", "program": "our DFT code", "energy_above_hull_meV_per_atom": 30, "magnetic_order_without_4f_moments": "ferromagnetic"}, "notes_on_the_results": {"notes": ["The remaining notes are on the crystal's structure and ground state.", "The crystal lies 30 meV per atom above another structure of this formula, one from the Materials Project in space group P6_3cm.", "The gap depends on the magnetic order: on the k-points of the final runs in r²SCAN+U, an order with opposed spins at +3.8 meV per Mn has a gap about 0.8 eV wider than the given order's.", "The electrons with a U may settle in several states, and this is the lowest that a search found in this cell."]}, "run_times": {"this_property": ["Our DFT code, r²SCAN+U single point with density of states (20 atoms, 120 k-points, 880-point k-mesh for the density of states, spin-polarised): 59 s on 16 vCPUs (AMD EPYC)."]}}